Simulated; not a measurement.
{"formula": "KAsSe2", "space_group": "Cc", "property": "relaxed structure and ground state", "method": {"name": "SCAN", "program": "VASP 6.6.1", "in_general": "The crystal is relaxed with density functional theory in VASP, a plane-wave PAW code, using SCAN, a meta-GGA functional, with spin. DFT starts from a learned potential's guess (PET-MAD or PET-OMat) where that lies near the starting structure, and from the starting structure too where the guess goes far. A few collinear magnetic orders are tried wherever a moment survives, and the relaxation keeps the starting symmetry unless such an order lowers it. All this is at 0 K, for perfectly ordered crystals, without zero-point energy, spin–orbit coupling, a Hubbard U or long-range dispersion forces. VASP gives the energies, forces and stresses, and our own optimiser moves the atoms and the cell, with the stress corrected for the finite cutoff.", "caveats": ["It is sometimes given in P1, a subgroup of this structure's Cc."]}, "values": {"volume_Å3_per_atom": 31.42, "density_g_per_cm3": 3.59, "formation_energy_eV_per_atom": -0.715, "band_gap_eV": 1.8, "least_direct_gap_eV": 1.89, "magnetic_order": "none"}, "structure": {"cell": {"a": 7.802, "b": 10.67, "c": 12.704, "beta": 108.08}, "sites": [["K", "4a", 0, 0.0206, 0], ["K", "4a", 0.0623, 0.2781, 0.7619], ["As", "4a", 0.0125, 0.4256, 0.4425], ["As", "4a", 0.0704, 0.3465, 0.1746], ["Se", "4a", 0.3065, 0.4889, 0.2097], ["Se", "4a", 0.3475, 0.2227, 0.0017], ["Se", "4a", 0.3463, 0.0489, 0.7444], ["Se", "4a", 0.3861, 0.124, 0.4801]], "relaxed_in": "SCAN", "starting_structure": "a calculated one from the Materials Project", "before_relaxation": {"space_group": "Cc", "cell": {"a": 7.836, "b": 10.796, "c": 12.763, "beta": 107.81}, "sites": [["K", "4a", 0, 0.014, 0], ["K", "4a", 0.0596, 0.2744, 0.7615], ["As", "4a", 0.0119, 0.4261, 0.4442], ["As", "4a", 0.0746, 0.3511, 0.1783], ["Se", "4a", 0.3071, 0.4932, 0.2112], ["Se", "4a", 0.3431, 0.2189, 0.0012], ["Se", "4a", 0.3488, 0.0459, 0.7471], ["Se", "4a", 0.3921, 0.1241, 0.4842]]}}, "measured": ["Measured at an unlisted temperature: a = 7.750 Å, b = 10.576 Å, c = 12.627 Å and β = 107.87° (Sheldrick and Häusler, Zeitschrift für anorganische und allgemeine Chemie 561, 139, 1988; COD 1540955). The relaxed volume is 2.1% larger. In the measured cell, the relaxed fractional coordinates put every atom within 0.07 Å of its measured place."], "notes_on_the_results": {"notes": ["Relaxed KAsSe₂: space group Cc, 16 atoms in the primitive cell, 31.42 Å³ per atom, 3.59 g/cm³", "Neighbours: K1 has 7 Se at 3.40 to 3.88 Å and 2 As at 3.69 and 4.07 Å [1 more As at 4.32 Å]. K2 has 7 Se at 3.21 to 3.61 Å and 2 As at 3.88 and 4.00 Å [3 more As at 4.16 to 4.26 Å]. As1 has 3 Se (1 at 2.31, 1 at 2.44 and 1 at 2.46 Å) and 1 K at 3.69 Å. As2 has 3 Se (1 at 2.32 and 2 at 2.46 Å) and 3 K (1 at 3.88, 1 at 4.07 and 1 at 4.16 Å). Se1 and Se2 have 1 As at 2.31 to 2.32 Å and 4 K at 3.21 to 3.53 Å. Se3 and Se4 have 2 As at 2.44 to 2.46 Å (96 to 99° apart) and 3 K at 3.32 to 3.88 Å.", "Formation energy: −0.715 eV per atom, from bcc K (space group Im-3m), grey As (space group R-3m) and trigonal Se (space group P3_121).", "Magnetism: no moments survive from a start with parallel spins.", "Band gap (SCAN): 1.80 eV, indirect, from a point near k = (0, 0.34, 0) to a point near k = (0.05, 1, −0.21). The least direct gap is 1.89 eV, at a point near k = (0, 1, 0.17). Here k is in the reciprocal axes of the conventional cell."]}, "run_times": {"this_calculation": ["The learned potential PET-MAD, first guess at the structure, which DFT may not use (16 atoms): 12 s on 4 vCPUs (Intel Xeon).", "VASP, SCAN single point (16 atoms, 12 k-points, spin-polarised, light settings): 4.5 min on 4 vCPUs (AMD EPYC).", "VASP, SCAN single point (16 atoms, 45 k-points): 85 s on 16 vCPUs (AMD EPYC).", "The learned potential PET-OMat, finite-difference Hessian to precondition DFT's relaxation (16 atoms): 15 s on 4 vCPUs (Intel Xeon).", "VASP, SCAN relaxation (16 atoms, 12 k-points, 4 steps): 8.1 min on 16 vCPUs (AMD EPYC).", "VASP, SCAN single point with band energies (16 atoms, 24 k-points, bands at 124 k-points): 9.8 min on 16 vCPUs (AMD EPYC).", "Together these used 5.5 vCPU-hours."]}}